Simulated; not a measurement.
{"formula": "BiMgRuO6", "space_group": "P-31c", "property": "magnetocrystalline anisotropy and orbital moments", "method": {"name": "r²SCAN with spin–orbit coupling, in the projected form, by second variation", "program": "dft", "known_error": "On insulators with first-row d³ or high-spin d⁵ ions in our tests, it missed the measured anisotropy by up to 0.35 meV per magnetic atom. On eight of those in the DFT code, second variation missed by up to 0.13 meV, which was half of that crystal's measured value, and gave the wrong sign for one with a tiny anisotropy. r²SCAN has no unique form for spins that can tilt. On 60 random magnets with small cells, in the DFT code but with older PAW data and coarser k-meshes, the spin–orbit part in its multicollinear form, which we trust less, differed from the projected form's by a median of 21%, and had the other sign for 6. In the projected form, second variation came within 10% of self-consistent runs for 56 of the 58 of those that had both."}, "notes": ["These values belong to the calculated collinear order, which may well not be the real one, and another order would have others.", "With so heavy an element, second variation can be a third off a self-consistent result.", "With 4d and 5d ions we have set three insulators against measurements, whose sizes are uncertain by a factor of two or three. For SrRu₂O₆ and NaOsO₃ r²SCAN gave the measured easy axis, but a smaller size, by up to about five times, or fifteen with canting left out. For (NH₄)₂ReF₆, with rubidium standing in for its ammonium, it gave about twice the size that a powder's susceptibility suggests, and the other sign.", "The anisotropy is for 0 K, and includes the dipolar energy. We haven't tested the orbital moments against measurements.", "The remaining notes are on the crystal's structure and ground state.", "The magnetic orders were compared without spin–orbit coupling, which is strong on Ru, and can change which is lowest.", "r²SCAN can choose the wrong magnetic order, or give one to a crystal that really has none."], "caution": "The crystal's structure or ground state is in some doubt; see the notes after the results.", "values": {"anisotropy_constant_MJ_per_m3": 2.01, "anisotropy_energy_meV_per_magnetic_atom": 1.3, "easy_axis": "[0.14 0 1]", "hard_axis": "[1 0 −0.05]", "direction_is_clear_of_the_known_error": true, "orbital_moments_μB": {"spins along [0.14 0 1]": {"Ru": -0.016, "O": 0.002}, "spins along [120]": {"Ru": -0.011, "O": 0.002}}}, "structure": {"cell": {"a": 5.284, "c": 8.852}, "sites": [["Bi", "2c", "1/3", "2/3", 0.25], ["Mg", "2b", 0, 0, 0], ["Ru", "2d", "2/3", "1/3", 0.25], ["O", "12i", 0.0273, 0.3596, 0.629]], "relaxed_in": "r²SCAN", "starting_structure": "a calculated one from the Alexandria database"}, "ground_state": {"method": "r²SCAN", "program": "dft", "energy_above_hull_meV_per_atom": 80, "magnetic_order": "antiferromagnetic", "kind_of_order_is_decided_in_this_method": false}, "notes_on_the_results": {"notes": ["In the calculated order, spins are opposed in 2/3 of the Ru–Ru pairs at 5.28 Å and in 2/3 at 5.38 Å. The real crystal's pattern can be another.", "Spin–orbit coupling is added to the collinear state by second variation. In r²SCAN the spin moments within atomic spheres are Ru ±1.37; O ±0.12 and ±0.07 μB. Without spin–orbit coupling, and on a rough k-mesh, the gap is about 0.7 eV.", "The easiest direction is [0.14 0 1]. Spins along [120] cost 1.34 meV per magnetic atom more, and along [1 0 −0.05], the hardest, 1.57. The barrier between the first two is K = 2.01 MJ/m³, to within about 0.01 from the k-points and their smearing. The order has less symmetry than the crystal, and this is for the domain whose spins are reversed by the shortest step along [110] and kept by that along a.", "In meV per magnetic atom, the energy along [120] less that along [0.14 0 1] is made of +1.34 from spin–orbit coupling in second variation and +0.00 from the dipolar fields between the atoms (without a sample's shape). Half the change in each element's spin–orbit energy is Bi +0.29, Mg +0.00, Ru +1.02, O +0.02. That splits what two elements cause together equally between them, and would add up to the first part if second order were exact.", "Orbital moments are means over a site's atoms, projected on orthogonalised (Löwdin) atomic orbitals, in second variation, and positive where parallel to the atom's spin.", "The dipolar part is summed over the spin density of the run without spin–orbit coupling. It leaves out each atom's field on itself, taking an atom to be all the points that lie nearest to it. With touching spheres as the atoms, it would be +0.01 meV per magnetic atom, in place of +0.00.", "In its projected form, r²SCAN sees the spin density only along the direction that is being tested, so a tilt of the spins away from that direction has no exchange field.", "The finest k-mesh has 360 points, with a smearing of 0.05 eV. The directions are compared by their free energies at that smearing. The PAW data and the cutoff, of 594 eV, are the defaults of the DFT code.", "The remaining notes are on the crystal's structure and ground state.", "The magnetic order is undecided, since the states that were compared may fill their orbitals differently.", "The ground state's band edges weren't searched for again with spin–orbit coupling, so its gap with that may be too wide.", "Without a U, the gap in r²SCAN of a compound with moments on an open d shell can be several times too narrow."]}, "run_times": {"this_property": ["r²SCAN single point (36 atoms, 45 k-points, spin-polarised): 40 s on 8 vCPUs (Intel Xeon).", "NumPy and SciPy, dipolar sum over the spin density: 33 s on 8 vCPUs (Intel Xeon).", "r²SCAN single point with force-theorem magnetic anisotropy, continued from the converged state (36 atoms, 45 k-points, 360-point k-mesh for the non-self-consistent bands, spin-polarised): 6.7 min on 8 vCPUs (Intel Xeon).", "Together these used 64 vCPU-minutes."]}}